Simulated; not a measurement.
{"formula": "ScCoP", "space_group": "Pnma", "property": "relaxed structure and formation energy", "method": {"name": "r²SCAN", "program": "dft", "known_error": "On magnetic metals in our tests, it missed measured formation enthalpies by 0.08 eV per atom and volumes by 2% on average."}, "notes": ["A learned potential took the relaxation's first steps, and DFT finished it. No distortion of lower symmetry was looked for, except any that an order of spins or orbitals brings, so the crystal may be unstable against one.", "The hull is built from a list of measured and predicted phases of these elements, in the same method. Most of those were relaxed by a learned potential and then loosely by DFT, which in a few left the potential's cell as it was.", "In our tests the cohesive energies of 22 transition metals missed by 0.4 eV per atom on average, and a compound carries its elements' errors in proportion.", "The states at the Fermi level are averaged over about 0.1 eV.", "r²SCAN puts the magnetic metals Cr, Fe and Co too low in energy beside many of their compounds, so one that has been made can seem unstable, most of all where that element is among its competing phases. In our tests, the formation energies of CoSb, Co₂P, Zr₂Co, HfCo₂, FeGe, FeSi and Cr₃Si lay about 0.1 to 0.2 eV per atom above measured ones, but those of Pt's alloys with Cr or Fe (CrPt₃, FePt, FePt₃ and Fe₃Pt) lay about as far below.", "r²SCAN can give a metal moments that are too large, or that the real one lacks, and can choose the wrong order."], "caution": "Some of these results are doubtful; see the notes after them.", "values": {"formation_energy_eV_per_atom": -1.15, "energy_above_hull_meV_per_atom": 0, "cohesive_energy_eV_per_atom": 5.2, "band_gap_eV": 0.0, "states_at_fermi_level_per_eV_per_atom": 0.3, "unenhanced_sommerfeld_coefficient_mJ_per_K2_per_mol_of_atoms": 0.72, "density_g_per_cm3": 5.46, "volume_Å3_per_atom": 13.68, "magnetic_order": "ferromagnetic", "kind_of_order_is_decided_in_this_method": true, "net_moment_μB_per_formula_unit": 0.88, "dimensions_of_bonding": 3, "is_polar": false, "nearest_neighbours_Å": {"Co–P": 2.29, "Sc–P": 2.67}, "neighbours": {"Sc": "5 P (2 at 2.67, 2 at 2.68 and 1 at 2.70 Å), 6 Co at 2.73 to 2.98 Å and 4 Sc (2 at 3.23 and 2 at 3.24 Å) [1 more P at 3.28 Å]", "Co": "4 P (2 at 2.29, 1 at 2.33 and 1 at 2.39 Å), 6 Sc at 2.73 to 2.98 Å and 2 Co at 2.80 Å [CoP₄ tetrahedron, angles 101 to 116°]", "P": "4 Co (2 at 2.29, 1 at 2.33 and 1 at 2.39 Å) and 5 Sc (2 at 2.67, 2 at 2.68 and 1 at 2.70 Å)"}, "lowest_mixture_of_other_formulas": [{"formula": "ScP", "space_group": "Fm-3m", "share_of_atoms": 0.667, "formation_energy_eV_per_atom": -1.693, "structure_is_from": "the Materials Project"}, {"formula": "Co", "share_of_atoms": 0.333}], "energy_above_that_mixture_meV_per_atom": -21}, "structure": {"cell": {"a": 6.261, "b": 3.785, "c": 6.927}, "sites": [["Sc", "4c", 0.0107, 0.25, 0.1886], ["Co", "4c", 0.15, 0.25, 0.5618], ["P", "4c", 0.2817, 0.25, 0.8862]], "relaxed_in": "r²SCAN", "before_relaxation": {"source": "a calculated one from the Materials Project", "space_group": "Pnma", "cell": {"a": 6.265, "b": 3.789, "c": 6.935}, "sites": [["Sc", "4c", 0.0105, 0.25, 0.1886], ["Co", "4c", 0.1504, 0.25, 0.5618], ["P", "4c", 0.282, 0.25, 0.8864]]}}, "notes_on_the_results": {"notes": ["The formation energy is relative to hcp Sc (ferromagnetic in r²SCAN, unlike the real metal; the moments lower it by about 40 meV per atom), ferromagnetic fcc Co (lower in r²SCAN than its usual form) and black P (measured enthalpies start from red P or else from white P, which lies higher).", "Learned potentials relaxed some other structures of this formula and put them higher, and DFT didn't calculate them, so one may still be lower. The nearest is in space group P-62m, and is estimated to lie about 50 meV per atom higher.", "The relaxed crystal is itself among the listed phases, one from the Materials Project, and the Materials Project or the COD lists a sample in its space group."]}, "run_times": {"relaxation_and_ground_state": ["r²SCAN single point, 2 runs (12 atoms): 10 s (280 k-points, light settings) and 30 s (60 k-points, spin-polarised) on 4 vCPUs (AMD EPYC).", "r²SCAN single point, 20 runs (spin-polarised): from 10 s (12 atoms, 280 k-points, light settings) to 86 s (24 atoms, 189 k-points, light settings) on 16 vCPUs, summing to 9.6 min.", "r²SCAN relaxation, 2 runs (spin-polarised): 45 s (12 atoms, 224 k-points, 7 steps) and 78 s (24 atoms, 108 k-points, 6 steps) on 16 vCPUs (AMD EPYC).", "r²SCAN single point with band energies (12 atoms, 540 k-points, bands at 244 k-points, spin-polarised): 27 s on 16 vCPUs (AMD EPYC).", "Together these used 3.3 vCPU-hours."]}}